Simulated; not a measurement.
{"formula": "Cs3Bi2", "space_group": "C2/c", "property": "optical response and colour of a metal", "method": {"name": "r²SCAN+rVV10", "program": "dft", "known_error": "In our tests on 21 metals, its reflectance near 633 nm missed the measured one by 4 percentage points in the median, but by 19 to 28 in copper, TiN and AuAl₂, and in an earlier test by 38 in VN."}, "notes": ["The spectrum is that of independent particles, without local fields or spin–orbit coupling. The free electrons' damping isn't calculated, but taken as 0.1 eV. The transitions between bands are smeared by 0.1 eV, and their lifetimes, which would smooth peaks and dips, are left out.", "A reflectance is a flat surface's at normal incidence, and the colour is that of its mirror reflection in daylight. They and ε are means over polarisations. The film is free-standing and has that mean ε, and the sunlight is AM1.5G. The sphere is far smaller than the wavelength, and a value for a range is a mean over photon energy. The dip is the lowest clear local minimum from 390 to 750 nm, and its place is only rough.", "These are the figures of the magnetic order that is given, and can change much with that order. The plasma energy and colour can be far off if the moments are false.", "The lowest plasmon is taken as the first energy at which ε₁ rises through zero with an ε₂ under 2, or under 5 if that zero is sharp. The strongest peak of energy loss can lie far higher.", "The remaining notes are on the crystal's structure and ground state.", "r²SCAN+rVV10 can give a metal moments that are too large, or that the real one lacks, and can choose the wrong order."], "caution": "The crystal's structure or ground state is in some doubt; see the notes after the results.", "structure": {"cell": {"a": 10.02, "b": 10.197, "c": 10.182, "beta": 103.39}, "sites": [["Cs", "4e", 0, 0.1606, 0.25], ["Cs", "8f", 0.2155, 0.4503, 0.9889], ["Bi", "8f", 0.0963, 0.221, 0.6605]], "relaxed_in": "r²SCAN+rVV10", "starting_structure": "a measured one from the Crystallography Open Database"}, "values": {"unscreened_plasma_energy_of_free_electrons_eV": 0.63, "least_unscreened_plasma_energy_over_polarisations_eV": 0.52, "polarisation_of_plasmon_and_onset": "in the direction in which the crystal conducts best", "lowest_plasmon_eV": 7.35, "interband_onset_eV": null, "reflectance_percent": {"450 nm": 31, "550 nm": 25, "633 nm": 22, "650 nm": 21}, "permittivity_at_633_nm": {"ε1": 6.9, "ε2": 1.9}, "dip_in_reflectance": {"wavelength_nm": 740, "reflectance_percent": 18}, "interband_ε2": {"0.5 eV": 3.1, "0.75 eV": 0.38, "1 eV": 0.99, "1.25 eV": 3.7, "1.5 eV": 4.0, "2 eV": 1.9, "3 eV": 10, "5 eV": 4.5}, "colour_CIELAB": {"L*": 57, "a*": -1, "b*": -11, "C*": 11}, "sunlight_absorbed_by_an_opaque_piece_percent": 76, "daylight_through_a_10_nm_film_percent": 69, "width_of_hyperbolic_range_eV": 0.0, "absorption_of_a_small_sphere_in_water_um2_per_um3": {"400 to 700 nm": 6.7, "700 to 1350 nm": 3.0}, "mean_interband_ε2_from_800_to_2500_nm": 2.1}, "ground_state": {"method": "r²SCAN+rVV10", "program": "dft", "energy_above_hull_meV_per_atom": 22, "magnetic_order": "ferromagnetic", "kind_of_order_is_decided_in_this_method": false}, "notes_on_the_results": {"notes": ["The free electrons' plasma energy is 0.63 eV (0.8 at 12° from c, 0.6 along b and 0.5 at 26° from a). The plasmon is given for light polarised in the direction in which the crystal conducts best. That polarisation's ε₁ first rises through zero at 0.41 eV, but with an ε₂ of 5.5 that is too damped to count as a plasmon. The lowest zero that is sharp, or has little loss, is the plasmon at 7.35 eV.", "Up to 8 eV, the mean ε₂ of the transitions between bands has local peaks of 3.9 at 1.4 eV and 10 at 3.1 eV. For light polarised in the direction in which the crystal conducts best, the ε₂ of the transitions between bands is already over 1 at 0.3 eV, the lowest energy that is looked at, so no onset is given. But it falls under 1 higher up. Counting only energies below 5 eV, it stays there longest from 0.55 eV, and that stretch ends at 0.94 eV. A clear window, in which it stays under 1 just above the plasmon, is looked for only where the plasmon lies under 5 eV.", "At 633 nm, depending on the polarisation, the reflectance runs from 20 to 24%, a contrast of 4 points.", "Between 0.5 and 5 eV, a small sphere of it in water absorbs with its most prominent peak at 1.56 eV, where its cross-section for each volume is 5.7 μm² per μm³ and ε is 4.1 + 7.4i for the polarisation that absorbs most. By 5 eV that cross-section has risen further, to 81. The sphere's plasmon needs ε₁ near −3.5 and a small ε₂.", "From 3.11 eV to 7.34 eV, ε₁ is negative for one polarisation and positive for another, and that is the widest of several such stretches. But to count as hyperbolic it has to be larger in size than ε₂ in both, and no such range is 0.05 eV wide. Within that stretch it comes nearest at 4.83 eV, where ε is −1.8 + 5.4i at 32° from a and 1.4 + 4.3i along b.", "The remaining notes are on the crystal's structure and ground state.", "The magnetic order is undecided, since a rougher run with opposed spins, which are slight within the atomic spheres, ended near or below parallel spins and wasn't followed up.", "The moments vanish in a run with spin–orbit coupling, so the magnetic order that is given may exist only without it."]}, "run_times": {"this_property": ["r²SCAN+rVV10 single point with independent-particle optics (10 atoms, 180 k-points, 130 empty bands, spin-polarised): 91 min on 16 vCPUs (AMD EPYC)."]}}